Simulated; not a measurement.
{"formula": "In2BiAs", "space_group": "P-4m2", "property": "relaxed structure and formation energy", "method": {"name": "r²SCAN+rVV10", "program": "dft"}, "notes": ["A learned potential took the relaxation's first steps, and DFT finished it. No distortion of lower symmetry was looked for, except any that an order of spins or orbitals brings, so the crystal may be unstable against one.", "The hull is built from a list of measured and predicted phases of these elements, in the same method. Most of those were relaxed by a learned potential and then loosely by DFT, which in a few left the potential's cell as it was.", "Without spin–orbit coupling, which lowers free atoms of Tl, Pb, Bi and Po, the cohesive energy is too high.", "The formation energy is relative to fcc In, rhombohedral Bi and grey As.", "Our list of phases has no other structure of this formula, so none was compared."], "caution": "Some of these results are doubtful; see the notes after them.", "values": {"formation_energy_eV_per_atom": -0.155, "energy_above_hull_meV_per_atom": 45, "cohesive_energy_eV_per_atom": 2.88, "band_gap_eV": 0.0, "states_at_fermi_level_per_eV_per_atom": 0.008, "unenhanced_sommerfeld_coefficient_mJ_per_K2_per_mol_of_atoms": 0.02, "density_g_per_cm3": 6.51, "volume_Å3_per_atom": 32.73, "magnetic_order": "none", "formation_energy_with_spin_orbit_eV_per_atom": -0.148, "band_gap_with_spin_orbit_eV": 0.0, "states_at_fermi_level_with_spin_orbit_per_eV_per_atom": 0.02, "dimensions_of_bonding": 3, "is_polar": false, "nearest_neighbours_Å": {"In–As": 2.69, "In–Bi": 2.86}, "neighbours": {"In": "2 As at 2.69 Å and 2 Bi at 2.86 Å [InAs₂Bi₂ tetrahedron, angles 104 to 114°]", "Bi": "4 In at 2.86 Å [tetrahedron, angles 104 to 112°]", "As": "4 In at 2.69 Å [AsIn₄ tetrahedron, angles 107 to 114°]"}, "lowest_mixture_of_other_formulas": [{"formula": "InAs", "space_group": "F-43m", "share_of_atoms": 0.5, "formation_energy_eV_per_atom": -0.36, "structure_is_from": "the Materials Project"}, {"formula": "InBi", "space_group": "F-43m", "share_of_atoms": 0.5, "formation_energy_eV_per_atom": -0.04, "structure_is_from": "the Materials Project"}], "energy_above_that_mixture_meV_per_atom": 45}, "structure": {"cell": {"a": 4.511, "c": 6.434}, "sites": [["In", "2g", 0, 0.5, 0.2735], ["Bi", "1a", 0, 0, 0], ["As", "1c", 0.5, 0.5, 0.5]], "relaxed_in": "r²SCAN+rVV10", "before_relaxation": {"source": "a calculated one from the Alexandria database", "space_group": "P-4m2", "cell": {"a": 4.596, "c": 6.541}, "sites": [["In", "2g", 0, 0.5, 0.2735], ["Bi", "1a", 0, 0, 0], ["As", "1c", 0.5, 0.5, 0.5]]}}, "notes_on_the_results": {"notes": ["The values with spin–orbit coupling rest on a further run, with no atom moved. All the others leave it out. The states vary steeply with energy near the Fermi level, so their average can be far from the density at that level itself.", "The states at the Fermi level are averaged over about 0.1 eV. The mesh of k-points doesn't resolve so few, so they and the Sommerfeld coefficient are only rough.", "The InBi in the mixture lies 13 meV per atom below a measured form, which is in space group P4/nmm (COD 9008957).", "No moments survive from a start with parallel spins.", "Any gap is under 0.05 eV, as the valence and conduction bands touch or nearly do.", "With spin–orbit coupling it has no gap, as the valence and conduction bands overlap by at least 0.08 eV. Without it there is none, as they overlap by at least 0.02 eV. The two overlaps come from different k-points, so a change in them needn't all be the coupling's.", "Its bands, in r²SCAN+rVV10, touch or overlap only slightly, and that functional can close a real gap."], "on_the_method": {"known_error": "On compounds with a large volume per atom in our tests, it missed measured formation enthalpies by 0.06 eV per atom and volumes by 1.7% on average. Its competing phases and elements may have used any of our builds. Put on one zero, their energies agreed within 0.13 meV per atom in nine of ten, but about one magnetic run in fifty ended in another state."}}, "run_times": {"relaxation_and_ground_state": ["The learned potential PET-MAD, first guess at the structure, which DFT may not use (4 atoms): 14 s on 4 vCPUs (AMD EPYC).", "r²SCAN+rVV10 single point, 3 runs (4 atoms): from 12 s (64 k-points, spin-polarised) to 21 s (256 k-points, spin-polarised, light settings) on 4 vCPUs (Intel Xeon), summing to 46 s.", "r²SCAN+rVV10 relaxation (4 atoms, 256 k-points, 5 steps): 22 s on 4 vCPUs (Intel Xeon).", "r²SCAN+rVV10 relaxation (4 atoms, 1,694 k-points, 4 steps): 20 s on 16 vCPUs (Intel Xeon).", "r²SCAN+rVV10 single point with band energies, 3 runs (4 atoms, 360 k-points): from 15 s (bands at 6 k-points) to 31 s (bands at 179 k-points) on 4 vCPUs (Intel Xeon), summing to 62 s.", "r²SCAN+rVV10 single point with band energies (4 atoms, 360 k-points, bands at 499 k-points): 10 s on 16 vCPUs (Intel Xeon).", "r²SCAN+rVV10 single point with density of states (4 atoms, 1,521 k-points): 14 s on 16 vCPUs (Intel Xeon).", "r²SCAN+rVV10+SOC single point with density of states (4 atoms, 1,521 k-points): 31 s on 16 vCPUs (Intel Xeon).", "r²SCAN+rVV10+SOC single point with band energies (4 atoms, 1,521 k-points, bands at 12 k-points): 25 s on 16 vCPUs (Intel Xeon).", "Together these used 36 vCPU-minutes."]}}